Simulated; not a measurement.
{"formula": "Co3RuAl4", "space_group": "P4/mmm", "property": "optical response and colour of a metal", "method": {"name": "r²SCAN", "program": "dft", "known_error": "In our tests on 21 metals, its reflectance near 633 nm missed the measured one by 4 percentage points in the median, but by 19 to 28 in copper, TiN and AuAl₂, and in an earlier test by 38 in VN."}, "notes": ["The spectrum is that of independent particles, without local fields or spin–orbit coupling. The free electrons' damping isn't calculated, but taken as 0.1 eV. The transitions between bands are smeared by 0.1 eV, and their lifetimes, which would smooth peaks and dips, are left out.", "A reflectance is a flat surface's at normal incidence, and the colour is that of its mirror reflection in daylight. They and ε are means over polarisations. The film is free-standing and has that mean ε, and the sunlight is AM1.5G. The sphere is far smaller than the wavelength, and a value for a range is a mean over photon energy.", "These are the figures of the magnetic order that is given, and can change much with that order. The plasma energy and colour can be far off if the moments are false. Its magnetic order, with its orbitals, has less symmetry than the structure, and so adds to any difference between polarisations. Domains, or warmth, would average that part out.", "The lowest plasmon is taken as the first energy at which ε₁ rises through zero with an ε₂ under 2, or under 5 if that zero is sharp. The strongest peak of energy loss can lie far higher. Over 8 eV ε₁ often grazes zero, so the plasmon can be many eV wide, and another zero could have counted. Its energy hasn't been tested against measurement.", "The remaining notes are on the crystal's structure and ground state.", "r²SCAN puts the magnetic metals Cr, Fe and Co too low in energy beside many of their compounds, so one that has been made can seem unstable, most of all where that element is among its competing phases.", "r²SCAN can give a metal moments that are too large, or that the real one lacks, and can choose the wrong order."], "caution": "The crystal's structure or ground state is in some doubt; see the notes after the results.", "structure": {"cell": {"a": 2.887, "c": 11.433}, "sites": [["Co", "1a", 0, 0, 0], ["Co", "2g", 0, 0, 0.2428], ["Ru", "1b", 0, 0, 0.5], ["Al", "2h", 0.5, 0.5, 0.1227], ["Al", "2h", 0.5, 0.5, 0.3679]], "relaxed_in": "r²SCAN", "starting_structure": "a calculated one from the Alexandria database"}, "values": {"unscreened_plasma_energy_of_free_electrons_eV": 4.09, "polarisation_of_plasmon_and_onset": "across c", "lowest_plasmon_eV": 20.78, "interband_onset_eV": null, "reflectance_percent": {"450 nm": 41, "550 nm": 50, "633 nm": 52, "650 nm": 51}, "permittivity_at_633_nm": {"ε1": -0.37, "ε2": 17}, "interband_ε2": {"0.5 eV": 47, "0.75 eV": 30, "1 eV": 27, "1.25 eV": 23, "1.5 eV": 19, "2 eV": 17, "3 eV": 9.6, "5 eV": 7.4}, "plasmonic_quality_−ε1/ε2_at_633_nm": 0.02, "colour_CIELAB": {"L*": 76, "a*": -1, "b*": 9, "C*": 9}, "sunlight_absorbed_by_an_opaque_piece_percent": 45, "daylight_through_a_10_nm_film_percent": 31, "width_of_hyperbolic_range_eV": null, "absorption_of_a_small_sphere_in_water_um2_per_um3": {"400 to 700 nm": 20, "700 to 1350 nm": 6.8}, "mean_interband_ε2_from_800_to_2500_nm": 27}, "ground_state": {"method": "r²SCAN", "program": "dft", "energy_above_hull_meV_per_atom": 16, "magnetic_order": "antiferromagnetic"}, "notes_on_the_results": {"notes": ["The DFT code found the electrons' ground state again for the spectrum, with its own PAW datasets, at the structure that an earlier build had relaxed. The spectrum's ε₁ includes, at each photon energy, the part from the empty bands above those that are summed, and from the atoms' cores where their datasets allow that.", "The free electrons' plasma energy is 4.09 eV (4.2 across c and 3.9 along c). The plasmon is given for light polarised across c, where the crystal conducts best. That polarisation's ε₁ first rises through zero at 1.78 eV, but with an ε₂ of 17 that is too damped to count as a plasmon. The lowest zero that is sharp, or has little loss, is the plasmon at 20.78 eV.", "Up to 8 eV, the mean ε₂ of the transitions between bands has a local peak of 11 at 5.4 eV. For light polarised across c, the ε₂ of the transitions between bands is already over 1 at 0.3 eV, the lowest energy that is looked at, so no onset is given. A clear window, in which it stays under 1 just above the plasmon, is looked for only where the plasmon lies under 5 eV.", "At 633 nm, by axis, ε is −0.32 + 17i across c and −0.46 + 18i along c. Depending on the polarisation, the reflectance runs from 50 to 53%, a contrast of 4 points by the unrounded values.", "Between 0.5 and 5 eV, a small sphere of it in water absorbs with its most prominent peak at 3.78 eV, where its cross-section for each volume is 36 μm² per μm³ and ε is 1.4 + 6.8i for the polarisation that absorbs most. The sphere's plasmon needs ε₁ near −3.5 and a small ε₂.", "From 2.52 eV to 3.07 eV, ε₁ is negative for one polarisation and positive for another, and that is the widest of several such stretches. But to count as hyperbolic it has to be larger in size than ε₂ in both, and no such range is 0.05 eV wide. Within that stretch it comes nearest at 2.67 eV, where ε is −0.55 + 11i across c and 1.5 + 9.2i along c.", "The order of its spins splits polarisations that the structure makes alike, so its contrast between polarisations and any hyperbolic range may owe something to that order, and aren't given as values.", "The remaining notes are on the crystal's structure and ground state.", "In its magnetic order, a distortion strains the crystal by up to 0.9%, which is averaged out in the structure that is given."]}, "run_times": {"this_property": ["r²SCAN single point with independent-particle optics (16 atoms, 432 k-points, 103 empty bands, k·p interpolation between 216 of the k-points, spin-polarised): 4.2 min on 16 vCPUs (Intel Xeon)."]}}